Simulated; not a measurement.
{"formula": "RhRuTe4", "space_group": "P2_1/c", "property": "Bader charges", "method": {"name": "r²SCAN, with Bader's analysis of the density", "program": "our DFT code", "known_error": "In our tests on over 100 crystals, our DFT code's and VASP's mean charges of an element differed by 0.01 e in the median, and by about 0.3 e at most, in perchlorates, where our DFT code's match a calculation with all the electrons."}, "notes": ["A Bader charge is not an oxidation state: in a salt it's usually smaller, and in an alloy it also counts how the atoms share the space.", "Our own script averages the atoms' charges, and gives any maximum of the density on a bond between two like atoms of a non-metal or metalloid to those atoms.", "Electrons between the atoms, as in an electride, count as an atom's unless the density has a maximum there.", "The values leave out spin–orbit coupling."], "values": {"mean_charges_e": {"Rh": -0.18, "Ru": -0.06, "Te": 0.06}, "mean_basin_volumes_Å3": {"Rh": 18.0, "Ru": 17.6, "Te": 24.9}}, "structure": {"cell": {"a": 6.459, "b": 6.474, "c": 6.472, "beta": 90.07}, "sites": [["Rh", "2a", 0, 0, 0], ["Ru", "2d", 0.5, 0, 0.5], ["Te", "4e", 0.1325, 0.1288, 0.6278], ["Te", "4e", 0.3737, 0.6306, 0.6309]], "relaxed_in": "r²SCAN", "starting_structure": "a calculated one from the Alexandria database"}, "ground_state": {"method": "r²SCAN", "program": "our DFT code", "energy_above_hull_meV_per_atom": 33, "magnetic_order": "none"}, "run_times": {"this_property": ["Our DFT code, r²SCAN single point with Bader charges (12 atoms, 320 k-points): 22 s on 16 vCPUs (AMD EPYC)."]}}